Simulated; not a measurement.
{"material": "amorphous Ta₇₇La₁₂Al₁₁ oxide", "nominal_atomic_percent": {"Al": 3.36, "La": 3.67, "O": 69.42, "Ta": 23.55}, "how_its_cells_were_made": "The learned potential PET-MAD-S 1.6 cooled 6 melts of about 99 atoms (starting temperature 3900 to 4500 K) at 85 to 98 K/ps, with its pressure corrected to DFT's, to 45% of their starting temperature, and then to 300 K in a few ps. VASP, in r²SCAN+rVV10 without spin, then relaxed each glass's atoms and volume at 0 K. Springs kept the hot anions from pairing. So fast a quench leaves more disorder than a real glass has, and the composition may really crystallise or unmix.", "cell": "Number 3 of 6. One cell's values scatter about the glass's.", "atoms_in_the_cell": {"Al": 3, "La": 4, "O": 68, "Ta": 23}, "structure": {"method": "A learned potential's quench, last relaxed in r²SCAN+rVV10 by our DFT code.", "cubic_cell_side_angstrom": 11.165, "positions_angstrom": {"Al": [[5.29, 7.35, 3.01], [4.0, 9.31, 7.99], [7.17, 10.38, 10.96]], "La": [[6.87, 4.29, 8.41], [0.65, 8.6, 1.63], [10.23, 5.09, 2.93], [1.76, 1.08, 9.1]], "O": [[7.91, 10.72, 9.35], [9.17, 2.85, 1.79], [6.33, 4.01, 1.23], [5.21, 3.4, 9.94], [4.3, 0.45, 2.79], [4.24, 8.1, 6.78], [4.82, 4.23, 6.88], [9.3, 6.65, 6.47], [4.85, 10.25, 4.8], [8.26, 8.27, 4.35], [9.74, 1.85, 8.16], [9.37, 0.94, 5.3], [3.7, 2.85, 1.31], [10.04, 1.19, 10.92], [8.24, 5.41, 4.13], [1.86, 1.22, 3.18], [10.65, 3.1, 4.53], [1.31, 1.54, 0.45], [2.15, 4.34, 3.53], [8.17, 3.39, 6.46], [2.45, 3.31, 8.34], [2.91, 4.91, 10.57], [10.82, 5.65, 9.12], [10.68, 4.26, 6.85], [2.17, 10.3, 5.19], [7.25, 0.94, 0.22], [5.76, 6.96, 4.72], [9.55, 7.12, 1.51], [5.64, 9.72, 0.19], [1.68, 5.54, 7.4], [10.6, 9.62, 5.54], [7.33, 10.72, 3.78], [1.72, 9.55, 10.67], [8.29, 9.49, 0.75], [0.5, 3.33, 9.99], [4.07, 8.69, 9.67], [0.48, 3.24, 2.12], [3.58, 0.26, 11.07], [9.8, 9.66, 3.02], [5.42, 10.29, 7.98], [8.18, 3.11, 10.42], [4.54, 8.9, 2.48], [1.88, 6.9, 9.53], [2.01, 2.83, 5.73], [3.27, 6.01, 5.31], [7.08, 1.73, 8.39], [6.82, 7.48, 2.21], [3.72, 1.24, 7.67], [10.24, 4.75, 0.46], [0.97, 6.44, 2.25], [4.48, 6.2, 8.48], [2.46, 10.25, 1.87], [8.04, 9.96, 6.5], [6.54, 0.92, 5.95], [4.02, 6.17, 2.68], [11.13, 10.22, 8.56], [3.12, 7.73, 0.62], [0.49, 6.18, 4.86], [4.52, 2.05, 5.0], [0.53, 7.95, 7.38], [10.63, 8.02, 10.45], [6.66, 1.9, 2.89], [8.13, 6.02, 9.84], [5.14, 6.03, 11.16], [2.34, 9.84, 7.99], [2.32, 8.24, 3.65], [6.67, 6.13, 6.85], [0.67, 0.82, 6.81]], "Ta": [[6.93, 11.13, 7.5], [4.67, 4.19, 0.27], [1.54, 4.77, 9.12], [4.72, 6.34, 6.46], [2.88, 1.17, 1.45], [5.76, 0.74, 4.2], [8.41, 8.44, 2.25], [1.28, 2.79, 4.0], [7.43, 2.5, 1.32], [0.85, 10.2, 6.59], [0.02, 6.16, 6.63], [2.4, 6.27, 3.59], [7.78, 6.68, 5.31], [3.69, 2.7, 6.6], [8.94, 10.35, 4.79], [8.61, 1.46, 9.63], [0.79, 8.7, 9.25], [3.83, 9.49, 0.47], [9.78, 2.65, 6.36], [3.74, 6.81, 10.11], [10.85, 2.78, 0.49], [9.75, 6.23, 10.55], [3.34, 9.96, 3.71]]}}, "density": {"method": "The volume that VASP's r²SCAN+rVV10 gave after the learned potential's quench.", "known_error": "It was 4% from the measured density (root mean square) in 45 oxide glasses and dense films.", "g_per_cm3": 7.02}, "thermal_conductivity": {"method": "Calculated by the harmonic theory of Allen and Feldman, in r²SCAN+rVV10 without spin, by our plane-wave PAW DFT code. That relaxed the cell's atoms again at its volume, to 0.003 eV/Å, and found its force constants by perturbation theory, at 500 eV and Γ. They were interpolated to 4×4×4 wavevectors, with the long-ranged forces of the Born charges. A mode's diffusivity sums its couplings to the others by the heat flux, and we gave that sum's delta function a Gaussian's standard deviation of 1.1 meV, which is four spacings of the lower half of the modes. The modes have Bose–Einstein statistics, and the structure is frozen at every temperature. Anharmonicity, the long free paths of sound waves, any electrons' heat and a film's interfaces are left out.", "known_error": "It usually reads low, and it failed its check on films. For about 55 bulk oxide glasses at room temperature, it gave a median 0.8 of the measured value, and 0.65 to 1.1 for eight in ten. About a quarter of those were measured as diffusivities, which we multiplied by our own heat capacities. For 19 oxide and nitride films the median was 0.8 too, but that range was 0.5 to 1.6, and it predicted the changes between one laboratory's films no better than assuming none. In–Zn and In–Ga–Zn oxides read 0.45 to 0.75, and no oxide of Hf or Zr could be checked. Other temperatures are nearly unchecked, and the cold values can be much lower still, as Si₃N₄'s was at 100 K.", "at_300_k_w_per_m_k": 0.675, "along_x_y_and_z_at_300_k_w_per_m_k": [0.675, 0.672, 0.677], "by_temperature_w_per_m_k": {"100 K": 0.36, "150 K": 0.482, "200 K": 0.568, "250 K": 0.629, "300 K": 0.675, "400 K": 0.733, "500 K": 0.767, "600 K": 0.788}}, "dielectric_response": {"method": "Perturbation theory in r²SCAN+rVV10 by our DFT code, on a shifted 2×2×2 mesh, with the ions' part from the harmonic modes at Γ. One soft mode can dominate that part in a cell.", "known_error": "These weren't themselves checked against measurements. In 356 oxide cells both constants were a median 2% above those of a method in VASP, whose static constant erred by about 25% against measured oxides. That one was 1.6 to 1.8 times too high for five of nine films with much La or Zr, and only 0.4 to 0.6 of the four highest measured constants, those of Nb₂O₅, SrTa₂O₆, LaLuO₃ and a bismuth borate.", "electronic_dielectric_constant": 4.04, "static_dielectric_constant": 18.8, "mean_born_charges_e": {"Al": 3.35, "La": 4.3, "O": -2.39, "Ta": 5.87}}, "run_times": ["r²SCAN+rVV10 relaxation, perturbation theory with a field and Allen–Feldman sums in our DFT code (98 atoms): 721 s on 16 vCPUs (AMD EPYC)."]}